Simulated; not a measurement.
{"property": "capture of carriers at a defect's level", "host": "α-Al₂O₃", "formula": "Al2O3", "space_group": "R-3c", "defect": "an interstitial Mo", "symbol": "Mo_i", "level": "(-1/-2)", "series": ["Capture at the levels of Mo_i in α-Al₂O₃", "Capture at the (-1/-2) level of Mo_i in α-Al₂O₃, alone and with a neighbouring defect", "Capture at the (-1/-2) level of interstitials in α-Al₂O₃", "Capture at the (-1/-2) level of interstitial Mo, in several hosts"], "method": "Every value is calculated by DFT, and not measured, in our plane-wave PAW DFT code. Each is under its method's name: the screened hybrid HSE06; DD-r²SCAN, which is r²SCAN with a share of 1/ε∞ = 0.322 of unscreened exact exchange; the middle-range hybrid HISS; or plain r²SCAN, whose gap is too narrow. The cell has 190 sites, on r²SCAN's lattice, with one mean-value k-point and smooth cutoffs centred on 510 eV (HSE06 and HISS) and 540 eV (DD-r²SCAN and r²SCAN). Each charge's start came from a search of many sites, shapes and spins in r²SCAN and HSE06. HSE06 relaxed those starts. To find two states that a downhill path joins, one charge's structure is then given the other charge and relaxed. Each method relaxed both states at those spins, and followed each along the line through the minima, with closed shells kept unpolarised. Lower electronic states were searched for at both minima's structures, and not at the other points. The points take a looser SCF tolerance than the default, which moved a test's energy by under 0.2 meV. Where the carrier leaves its orbital on the defect, the difference of the two curves is extended as a straight line. Levels have Kumagai and Oba's correction (Phys. Rev. B 89, 195205), and count from that method's own band edges. The ions beyond the cell are added, as a second vibration that a point charge displaces, to the relaxation energies, Huang–Rhys factors, light, barriers and cross-sections. Cross-sections follow Alkauskas, Yan and Van de Walle (Phys. Rev. B 90, 075202), on each method's anharmonic curves. All take HSE06's electron–phonon coupling with the bands within 26 meV of the edge, uncorrected for the cell's charge, and a point charge's Sommerfeld factor at HSE06's harmonic mean mass. That analysis is by our own code. There is no spin–orbit coupling, dispersion term, vibrational entropy or narrowing of the gap by vibrations.", "lab_check": {"result": "This kind missed most of the marks that were set before it was compared with measurements. Only its levels passed. The figures are HSE06's, mostly for Si, Ge and GaN, and no gate oxide or silicon nitride was checked.", "levels": "Passed in HSE06 and DD-r²SCAN, and missed in the other two. 55 of 57 were found, and missed by 0.13 eV on average (10% of the gap), and by up to 0.67. DD-r²SCAN's missed by 0.13, HISS's by 0.18 and r²SCAN's by 0.28. Differences within a host missed by 0.14 eV, which is 90% of their mean size, though those over 0.2 eV had the right sign in 93% of pairs. The only three in oxides (Ga₂O₃ and ZnO) were all about 0.4 eV too shallow (34 to 71% of their depth). HSE06's gaps of GaN and AlN are 8% too narrow, and the other hybrids' 5 to 16% too wide. Oxides' gaps may be further off.", "relaxation_energies": "Missed. 20 were too large by 0.17 eV on average (53% of the measured mean), as an offset and not a factor, and the other hybrids' were larger still. In GaN about 0.07 eV of that comes from how the measured ones are defined. Changes within a host were good to 28%, and those over 0.1 eV had the right sign in 96% of pairs. Ten phonon energies were 37% too low, largely as they leave out the ions beyond the cell.", "light": "Missed. All 16 energies were too low, by 0.45 eV on average (17%; DD-r²SCAN's missed by 12% and HISS's by 11%) and by up to 1.3 in ZnO, though changes over 0.2 eV within a host all had the right sign. Ten widths in GaN were within 11% on average, but their order was unreliable.", "cross_sections": "Missed badly. 30 of 44 got a value. The 16 that release under three times their relaxation energy were off by a median factor of 10, and by up to 10⁵. The other 14 were off by a median factor of about 6,000, and by up to 10¹⁰ or more, nearly all too low, as were all 7 at attractive centres.", "barriers": "Missed. The cross-sections' own had a value for only 11, which missed by 0.02 eV on average, or as much as their size. Of the 16 classical barriers on the curves, 8 were under 0.1 eV, and the rest were 0.12 to 2.3 eV. So a high barrier or a small cross-section here doesn't show that the real capture is slow."}, "known_error": "A random sample, of 69 levels of 25 defects, was repeated in HSE06 in a cell about twice as large, at one k-point. In gaps over 2 eV the levels moved by 0.3% of the gap on average, the relaxation energies by 1.5% of their mean and the barriers by 5% of theirs. In narrower gaps those were 1.3%, 7% and 27%, the last mostly in a few cases. Cross-sections typically moved under twofold, but at worst by over 10⁵ (in Ge). By the later, fuller set of those repeats, about one in nine distances between the minima, and one in seven Huang–Rhys factors, moved by 10% or more. Searching 26 crossings in all coordinates changed their barriers by about 20% of their mean, and lowered 5 by over 0.1 eV. In a small cell, VASP's HSE06 repeated 172 sums of the two relaxation energies to 0.3% of their mean in the wider gaps, and to 0.5% in the narrower. In one more it ended in another electronic state, and was 55% higher. A barrier that rests on an extended curve is rough. Searching 47 defects again, with three times the random moves, found a state that was over 0.1 eV lower at 5 of their 154 stable charges (3%), all in oxides.", "definitions": "Q is the mass-weighted distance along the straight line from the higher charge's minimum (x = 0) to the lower's (x = 1). A charge's relaxation energy is its energy at the other's structure above its own minimum. Its phonon energy is from the cell's curvature along Q about that minimum, and its Huang–Rhys factor counts the phonons in its relaxation. A barrier on the curves is the least classical energy at which the two states meet, with the carrier at its band's edge. Tunnelling or a crossing off the line can make a real activation energy far lower, and a repulsive centre's field adds to it. Marcus's is (released − λ)²/4λ, for the mean relaxation energy λ, where the two are within twofold. A capture is inverted if it releases more than the final charge's relaxation energy. Light's energies are vertical ones, between the level and that band's edge. They're given where they lie in the gap and both charges keep the carrier on the defect, and don't show that it glows. A width is at half height, for a Gaussian. It takes one vibration along the line for all those in the cell, and so is narrower than they would give wherever soft and stiff ones both take part. A cross-section is for direct capture by many phonons alone, into one final structure, and is the coefficient over √(3kT/m), with the density-of-states mass. It leaves out capture through excited or hydrogen-like states, other vibrations, Auger capture and light, so a real one can be far larger. The carrier is taken to be in its band, though many oxides trap holes by themselves. A host's atom between the sites, with an empty site beside it, has sometimes just swung aside by about 1 Å, with its bonds whole. A small v is a vacancy.", "notes_with_values_in_HSE06_unless_they_name_another_method": ["Some of these results are doubtful; see the notes after them."], "band_gap_eV": {"HSE06": 8.11, "DD-r²SCAN": 10.15, "HISS": 9.45, "r²SCAN": 7.15}, "level_above_valence_band_eV": {"HSE06": 6.71, "DD-r²SCAN": 7.95, "HISS": 7.52, "r²SCAN": 5.98}, "distance_between_the_minima_u½Å": {"HSE06": 1.23, "DD-r²SCAN": 1.23, "HISS": 1.21, "r²SCAN": 1.29}, "longest_move_of_an_atom_Å": {"HSE06": 0.08, "DD-r²SCAN": 0.09, "HISS": 0.08, "r²SCAN": 0.09}, "part_of_each_relaxation_energy_from_ions_beyond_the_cell_eV": 0.39, "states": [{"charge": -1, "net_spin_μB": 1, "structure_in_HSE06": "One O lies between the sites, with 4 Al at 1.77 to 1.89 Å and 2 O at 2.12 to 2.23 Å. One Mo lies between the sites, with 5 O at 2.11 to 2.25 Å and 4 Al at 2.29 to 2.58 Å. A 4-fold site of O is empty, 1.33 Å from the O and 1.82 Å from the Mo. Those two atoms are 2.90 Å apart.", "relaxation_energy_eV": {"HSE06": 1.08, "DD-r²SCAN": 1.13, "HISS": 1.12, "r²SCAN": 1.08}, "phonon_energy_meV": {"HSE06": 62, "DD-r²SCAN": 64, "HISS": 65, "r²SCAN": 59}, "Huang_Rhys_factor": {"HSE06": 15.0, "DD-r²SCAN": 15.0, "HISS": 15.0, "r²SCAN": 15.0}}, {"charge": -2, "net_spin_μB": 0, "structure_in_HSE06": "One O lies between the sites, with 4 Al at 1.76 to 1.89 Å and 2 O at 2.10 to 2.22 Å. One Mo lies between the sites, with 5 O at 2.17 to 2.24 Å and 6 Al at 2.27 to 2.79 Å. A 4-fold site of O is empty, 1.40 Å from the O and 1.84 Å from the Mo. Those two atoms are 2.97 Å apart. Of the host's other atoms, these have drawn apart: Al–O from 1.86 to 2.42 Å and O–Al from 1.97 to 2.58 Å.", "relaxation_energy_eV": {"HSE06": 1.07, "DD-r²SCAN": 1.11, "HISS": 1.11, "r²SCAN": 1.06}, "phonon_energy_meV": {"HSE06": 61, "DD-r²SCAN": 63, "HISS": 64, "r²SCAN": 58}, "Huang_Rhys_factor": {"HSE06": 15.0, "DD-r²SCAN": 15.0, "HISS": 15.0, "r²SCAN": 15.0}}], "electron_capture": {"reaction": "Mo_i(-1) + e⁻ → Mo_i(-2)", "centre": "repulsive", "energy_released_eV": {"HSE06": 1.4, "DD-r²SCAN": 2.2, "HISS": 1.92, "r²SCAN": 1.17}, "barrier_on_the_curves_eV": {"HSE06": 0.03, "r²SCAN": 0.0}, "Marcus's_barrier_eV": {"HSE06": 0.03, "DD-r²SCAN": 0.26, "HISS": 0.14, "r²SCAN": 0.0}, "emitted_light_eV": {"HSE06": 0.34, "DD-r²SCAN": 1.08, "HISS": 0.81, "r²SCAN": 0.1}, "its_width_at_0_K_eV": {"DD-r²SCAN": 0.7}, "absorbed_light_that_frees_the_carrier_eV": {"HSE06": 2.49, "DD-r²SCAN": 3.33, "HISS": 3.05, "r²SCAN": 2.24}, "direct_multiphonon_cross_section_at_300_K_cm²": {"HSE06": 9.3e-18, "DD-r²SCAN": 1.6e-19, "HISS": 1.1e-18, "r²SCAN": 1.6e-17}, "its_range_among_the_hybrids_in_decades": 1.8, "in_HSE06": {"coupling_eV_per_u½Å": 0.029, "coupling_taken_at": "Mo_i(-2)", "Sommerfeld_factor_at_300_K": 0.011, "coefficient_at_300_K_cm³_per_s": 1.8e-10, "cross_section_cm²": {"150 K": 2.4e-18, "450 K": 1.7e-17}, "its_activation_energy_near_300_K_eV": 0.04}}, "hole_capture": {"reaction": "Mo_i(-2) + h⁺ → Mo_i(-1)", "centre": "attractive", "energy_released_eV": {"HSE06": 6.71, "DD-r²SCAN": 7.95, "HISS": 7.52, "r²SCAN": 5.98}, "barrier_on_the_curves_eV": {"HSE06": "over 2.5", "DD-r²SCAN": "over 2.5", "HISS": "over 2.5", "r²SCAN": "over 2.5"}, "Marcus's_barrier_eV": {"HSE06": "over 2.5", "DD-r²SCAN": "over 2.5", "HISS": "over 2.5", "r²SCAN": "over 2.5"}, "emitted_light_eV": {"HSE06": 5.63, "DD-r²SCAN": 6.82, "HISS": 6.4, "r²SCAN": 4.91}, "its_width_at_0_K_eV": {"HSE06": 0.69, "DD-r²SCAN": 0.7, "HISS": 0.71, "r²SCAN": 0.68}, "absorbed_light_that_frees_the_carrier_eV": {"HSE06": 7.78, "DD-r²SCAN": 9.06, "HISS": 8.63, "r²SCAN": 7.05}, "doubts_on_the_cross_section": "In HSE06 the capture releases over three times its relaxation energy, where one vibration gives far too little, and other routes usually take over. An attractive centre often captures much faster through its hydrogen-like states.", "direct_multiphonon_cross_section_at_300_K_cm²": {"HSE06": "under 1e-24", "DD-r²SCAN": "under 1e-24", "HISS": "under 1e-24", "r²SCAN": "under 1e-24"}, "in_HSE06": {"coupling_eV_per_u½Å": 0.027, "coupling_taken_at": "Mo_i(-1)", "Sommerfeld_factor_at_300_K": 31.0}}, "agreement_between_methods": {"the_level_lies": {"in the gap's upper half": "HSE06, DD-r²SCAN, HISS and r²SCAN"}, "the_lower_barrier_on_the_curves_is": {"the electron's": "HSE06, DD-r²SCAN, HISS and r²SCAN"}, "the_electron's_capture_is": {"inverted": "HSE06, DD-r²SCAN, HISS and r²SCAN"}, "the_hole's_capture_is": {"inverted": "HSE06, DD-r²SCAN, HISS and r²SCAN"}, "range_of_λ_among_the_hybrids_as_percent_of_its_mean": 4}, "atoms_in_HSE06": {"orbital_that_takes_the_carrier": "By Löwdin's projections at x = 0.5 and one k-point, which can make like atoms differ, it has 81% on Mo1 (mostly d), and 0% on the half of the atoms that is furthest from the defect.", "bonds_and_near_distances_that_change_most_Å_from_-1_to_-2": ["Al5–O10 2.109 → 2.188", "O4–Mo1 2.127 → 2.196", "Al5–O9 2.012 → 2.074", "Al7–O11 1.996 → 2.055", "Al6–O2 2.236 → 2.180", "O2–Mo1 2.111 → 2.165"], "columns": "atom | place at x = 0, in Å from the defect's middle | move to x = 1, in Å | moments at x = 0 and 1, in μB | Bader charges likewise", "nearest_atoms": ["O1 | 0.05 -0.79 -1.13 | -0.02 -0.04 -0.06 | 0.01 0.00 | -1.77 -1.79", "Mo1 | -0.43 1.01 1.10 | -0.03 0.01 -0.01 | 0.75 0.00 | -0.59 -1.10", "Al1 | -0.43 -1.43 0.45 | -0.01 0.04 -0.04 | 0.00 0.00 | 2.41 2.35", "Al2 | -0.59 0.93 -1.21 | 0.02 -0.02 0.03 | 0.02 0.00 | 2.49 2.47", "Al3 | 1.84 -0.28 -1.37 | -0.01 0.02 0.05 | 0.01 0.00 | 2.58 2.58", "Al4 | -0.43 -1.53 -2.80 | 0.01 -0.01 -0.02 | 0.00 0.00 | 2.59 2.59", "Al5 | 1.79 -0.29 1.41 | -0.08 0.01 0.03 | 0.01 0.00 | 2.46 2.38", "O2 | 1.30 1.31 2.28 | 0.01 0.02 0.03 | 0.03 0.00 | -1.67 -1.70", "O3 | 1.39 -1.85 -2.37 | 0.03 0.00 -0.01 | 0.00 0.00 | -1.72 -1.72", "O4 | -1.47 -0.27 2.45 | -0.02 -0.04 0.05 | 0.03 0.00 | -1.64 -1.67", "O5 | 0.28 2.75 0.08 | 0.01 0.06 -0.01 | 0.03 0.00 | -1.66 -1.68", "O6 | -2.31 1.03 0.02 | -0.07 0.00 -0.02 | 0.02 0.00 | -1.67 -1.69", "O7 | -1.58 0.00 -2.44 | -0.01 0.01 0.00 | 0.00 0.00 | -1.72 -1.72", "O8 | -1.51 2.61 2.26 | 0.00 0.01 -0.02 | 0.01 0.00 | -1.69 -1.69", "Al6 | -0.64 1.17 3.38 | 0.04 -0.04 -0.03 | 0.02 0.00 | 2.54 2.54", "O9 | 2.53 -1.50 -0.01 | 0.00 -0.01 0.00 | 0.00 0.00 | -1.75 -1.75", "O10 | 2.58 1.04 -0.03 | 0.05 0.02 -0.01 | 0.01 0.00 | -1.74 -1.75", "Al7 | -2.97 -0.26 1.36 | 0.04 0.01 0.01 | 0.01 0.00 | 2.59 2.59", "O11 | -4.44 -0.23 0.01 | -0.02 -0.01 -0.01 | 0.00 0.00 | -1.73 -1.72"]}, "curves_in_HSE06": {"columns": "x | Q in u½Å | the cell's energy in eV above its own minimum, of Mo_i(-1) | of Mo_i(-2). Brackets mark a point that the curve leaves out, as one charge's electrons are changing their state there or before it, and a dash one that wasn't obtained.", "points": ["-1.94 | -2.39 | 2.597 | (5.312)", "-1.42 | -1.75 | 1.399 | 3.797", "-0.93 | -1.15 | 0.600 | 2.467", "-0.45 | -0.56 | 0.140 | 1.404", "0.00 | 0.00 | 0.000 | 0.670", "0.25 | 0.31 | 0.043 | 0.378", "0.50 | 0.62 | 0.172 | 0.168", "0.75 | 0.92 | 0.387 | 0.042", "1.00 | 1.23 | 0.687 | 0.000", "1.46 | 1.79 | 1.452 | 0.140", "1.94 | 2.39 | 2.575 | 0.600", "2.44 | 3.01 | 4.043 | 1.399", "2.96 | 3.65 | 5.931 | 2.599"]}, "host_crystal": {"primitive_cell_Å": ["-4.7596 0.0000 0.0000", "2.3798 -4.1219 0.0000", "-2.3798 1.3740 4.3321"], "supercell_matrix": [[-2, -3, -1], [0, 2, -1], [3, 0, -1]], "nearest_image_Å": 12.7, "means_over_directions_in_r²SCAN": {"optical_permittivity": 3.1, "static_permittivity": 10.1, "mean_longitudinal_optical_phonon_meV": 108}, "masses_of_one_band_and_valley_in_HSE06": {"electron": {"density_of_states": 0.38, "harmonic_mean": 0.38}, "hole": {"density_of_states": 2.1, "harmonic_mean": 0.9}}}, "notes_on_the_results": {"notes_with_values_in_HSE06_unless_they_name_another_method": ["Mo_i(-1) is never the lowest charge (a negative U), by at least 0.71 eV: 0 and -2 are equal at 7.42 eV from the valence band's edge."]}, "run_times": ["HSE06 relaxation and search for lower electronic states in our DFT code, 3 runs (191 atoms): 22 to 25 s each on one H100.", "HSE06 in our DFT code: both charges' relaxations, the points of both curves, and the searches for lower electronic states (191 atoms): 150 s on one H100.", "HSE06 relaxation of the perfect supercell, and band edges in the primitive cell, in our DFT code (190 atoms): 22 s on one H200.", "HSE06 electron–phonon couplings with the band edges in our DFT code (191 atoms): 106 s on one H100.", "DD-r²SCAN in our DFT code: both charges' relaxations, the points of both curves, and the searches for lower electronic states (191 atoms): 280 s on one H100.", "DD-r²SCAN relaxation of the perfect supercell, and band edges in the primitive cell, in our DFT code (190 atoms): 14 s on one H200.", "HISS in our DFT code: both charges' relaxations, the points of both curves, and the searches for lower electronic states (191 atoms): 222 s on one H100.", "HISS relaxation of the perfect supercell, and band edges in the primitive cell, in our DFT code (190 atoms): 28 s on one H200.", "r²SCAN in our DFT code: both charges' relaxations, the points of both curves, and the searches for lower electronic states (191 atoms): 669 s on 32 vCPUs (AMD EPYC 9755).", "r²SCAN relaxation of the perfect supercell, and band edges in the primitive cell, in our DFT code (190 atoms): 12 s on 32 vCPUs (AMD EPYC)."]}